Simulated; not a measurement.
{"formula": "NaCaLuH6", "space_group": "P-6", "property": "spin–orbit splittings at the band edges", "method": {"name": "r²SCAN with spin–orbit coupling", "program": "dft", "known_error": "In our tests on 11 semiconductors with no atom heavier than tellurium, r²SCAN's split-off energies were typically 5% under the measured ones (in Carrier and Wei, arXiv:cond-mat/0403409), while its gaps are usually too narrow, and its spin splittings have had only one test against measurement (Sakano et al., arXiv:1205.3005)."}, "notes": ["The bands, and so the gap, were made self-consistent with spin–orbit coupling, with no atom moved.", "Coordinates of k are in the reciprocal axes of the conventional cell.", "The remaining notes are on the crystal's structure and ground state.", "The gap in r²SCAN is typically 20 to 30% too narrow, by our tests."], "structure": {"cell": {"a": 5.748, "c": 3.382}, "sites": [["Na", "1a", 0, 0, 0], ["Ca", "1c", "1/3", "2/3", 0], ["Lu", "1f", "2/3", "1/3", 0.5], ["H", "3j", 0.4281, 0.1033, 0], ["H", "3k", 0.059, 0.6895, 0.5]], "relaxed_in": "r²SCAN", "starting_structure": "a calculated one, made by putting other elements into a structure from the Materials Project or the Crystallography Open Database and relaxing it with the learned potential PET-OMat"}, "values": {"r²SCAN_gap_without_the_coupling_eV": 3.6, "r²SCAN_gap_with_the_coupling_eV": 3.56, "valence_top_at": "M", "conduction_bottom_at": "near k = (0.33, 0.33, 0.32)", "valence_spin_splitting_meV": 0, "valence_spin_splitting_coefficient_α_eV_Å": 0.05, "conduction_spin_splitting_meV": 29}, "ground_state": {"method": "r²SCAN", "program": "dft", "energy_above_hull_meV_per_atom": 0, "magnetic_order": "none"}, "notes_on_the_results": {"notes": ["Without the coupling, neither edge is a threefold level that lies clear of the other bands, so no split-off energy is given.", "Spins at the valence edge: the band's two branches lie within 1 meV of each other. Near M they part by 2αk, with a linear coefficient α of 0.05 eV Å roughly along [1 −3 0], under 0.05 along [0 0 1], and next to nothing at right angles to both. The spins mix Rashba's pattern with Dresselhaus's. Their component along any one axis makes up at most 80% of their squared length, with each direction of k weighted by its splitting squared. Rashba's pattern makes up 77% of the spins' squared length, with the same weights.", "Spins at the conduction edge: the band's two branches lie 29 meV apart, with their spins along [0 0 1]. The edge is a valley away from the k-points at which time reversal makes them meet, so it has no linear coefficient. Of such points the band comes nearest to the edge at L, 364 meV higher, near which its branches part by 2αk, with α of 0.25 eV Å along [0 1 0], 0.17 along [0 0 1], and next to nothing at right angles to both."]}, "run_times": {"this_property": ["r²SCAN+SOC single point with band energies (9 atoms, 112 k-points, with a search for the band edges over many further k-points): 13 s on 16 vCPUs (Intel Xeon)."]}}